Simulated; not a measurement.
{"formula": "AgBiCuO4", "space_group": "Imma", "property": "magnetic ground state among collinear orders", "method": {"name": "r²SCAN", "program": "dft", "known_error": "On oxides and halides that come out as metals without a U in our tests, it told rightly whether a magnet has a net moment or is an antiferromagnet in 25 of 44, and gave moments to 32 of 38 that have no magnetic order. Its competing phases and elements may have used any of our builds. Put on one zero, their energies agreed within 0.13 meV per atom in nine of ten, but about one magnetic run in fifty ended in another state."}, "notes": ["The moments are spins alone, and a site's is that within a sphere whose radius is about 0.4 of its atom's shortest bond.", "A label such as O1 counts that element's sites, in the structure's order.", "The values with spin–orbit coupling rest on a further run, with no atom moved and the spins started along c. All the others leave it out.", "The polarisation is averaged over about 0.1 eV.", "r²SCAN binds monovalent Cu in oxides too weakly against divalent Cu and the metal, by about 0.1 eV for each Cu atom in our test against measurement. So it makes Cu₂O unstable against CuO and Cu, though the real one is stable.", "Without a U, r²SCAN can turn an insulating oxide or halide with moments into a metal.", "r²SCAN can give a metal moments that are too large, or that the real one lacks, and can choose the wrong order."], "caution": "Some of these results are doubtful; see the notes after them.", "structure": {"cell": {"a": 5.751, "b": 6.546, "c": 10.162}, "sites": [["Ag", "4e", 0, 0.25, 0.6838], ["Bi", "4a", 0, 0, 0], ["Cu", "4c", 0.25, 0.25, 0.25], ["O", "8h", 0, 0.0529, 0.2098], ["O", "8i", 0.2406, 0.25, 0.9878]], "relaxed_in": "r²SCAN", "starting_structure": "a calculated one from the Alexandria database"}, "values": {"magnetic_order": "ferromagnetic", "kind_of_order_is_decided_in_this_method": false, "net_moment_μB_per_formula_unit": 0.99, "magnetisation_T": 0.12, "site_moments_μB": {"Cu": 0.63, "O1": 0.17}, "spin_polarisation_at_fermi_level_percent": 66, "with_spin_orbit": {"sizes_of_spin_moments_μB": {"Cu": 0.63, "O": {"from": 0.0, "to": 0.17}}, "net_spin_moment_μB_per_formula_unit": 0.99}, "without_it_on_the_same_k_points": {"sizes_of_spin_moments_μB": {"Cu": 0.63, "O": {"from": 0.0, "to": 0.17}}, "net_spin_moment_μB_per_formula_unit": 0.99}, "list_of_orders": [{"order": "spins opposed in half of the Cu–Cu pairs at 2.88 Å, half at 6.04 Å and all at 6.55 Å", "energy_meV_per_magnetic_atom": 0.0}, {"order": "parallel spins", "energy_meV_per_magnetic_atom": 0}, {"order": "spins opposed in none of the Cu–Cu pairs at 2.88 Å, half at 6.04 Å and all at 6.55 Å", "energy_meV_per_magnetic_atom": 0.1}, {"order": "spins opposed in none of the Cu–Cu pairs at 2.88 Å, all at 6.04 Å and none at 6.55 Å", "energy_meV_per_magnetic_atom": 1.6}, {"order": "spins opposed in all of the Cu–Cu pairs at 2.88 Å, half at 6.04 Å and all at 6.55 Å", "energy_meV_per_magnetic_atom": 10.3}]}, "ground_state": {"method": "r²SCAN", "program": "dft", "energy_above_hull_meV_per_atom": 94}, "notes_on_the_results": {"notes": ["By their coarse meshes of k-points, the list's energies can be several meV off.", "The magnetic order is undecided, since the lowest states are too close to rank with confidence. One of them has opposed spins and no net moment, and the values are for another.", "No state is clearly lower than this one, of those found from 13 collinear starts. The list's distances and energies, per Cu, are from rougher runs with fewer k-points, on the structure relaxed from parallel spins. With the full k-points, and relaxed only where that promised a gain, the best other state (spins opposed in none of the pairs at 2.88 Å, half at 6.04 Å and all at 6.55 Å) lies 0.2 meV per Cu lower. That is so slight that parallel spins are shown by convention. The list leaves out further states, from +2.1 up."]}}